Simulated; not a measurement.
{"formula": "Au8Zn2Ge", "space_group": "Cm", "property": "relaxed structure and formation energy", "method": {"name": "r²SCAN", "program": "dft", "known_error": "On alloys and other crystals with few anions or none in our tests, it missed measured formation enthalpies by 0.05 eV per atom and volumes by 1.5% on average. Its competing phases and elements may have used any of our builds. Put on one zero, their energies agreed within 0.13 meV per atom in nine of ten, but about one magnetic run in fifty ended in another state."}, "notes": ["The values with spin–orbit coupling rest on a further run, with no atom moved. All the others leave it out.", "The hull is built from a list of measured and predicted phases of these elements, in the same method. Most of those were relaxed by a learned potential and then loosely by DFT, which in a few left the potential's cell as it was.", "In our tests the cohesive energies of 22 transition metals missed by 0.4 eV per atom on average, and a compound carries its elements' errors in proportion.", "The states at the Fermi level are averaged over about 0.1 eV.", "A label such as Au1 counts that element's sites, in the structure's order.", "The formation energy is relative to fcc Au, hcp Zn and diamond Ge.", "Our list of phases has no other structure of this formula, so none was compared."], "structure": {"cell": {"a": 7.933, "b": 10.904, "c": 4.761, "beta": 111.82}, "sites": [["Au", "2a", 0, 0, 0], ["Au", "2a", 0.2957, 0, 0.7937], ["Au", "4b", 0.021, 0.2768, 0.9347], ["Au", "4b", 0.2138, 0.3659, 0.5473], ["Au", "4b", 0.3297, 0.1411, 0.3144], ["Zn", "4b", 0.0299, 0.1489, 0.4622], ["Ge", "2a", 0.6782, 0, 0.0379]], "relaxed_in": "r²SCAN", "before_relaxation": {"source": "a calculated one from the Alexandria database", "space_group": "Cm", "cell": {"a": 8.042, "b": 10.812, "c": 4.886, "beta": 111.41}, "sites": [["Au", "2a", 0, 0, 0], ["Au", "2a", 0.3009, 0, 0.8126], ["Au", "4b", 0.0191, 0.2735, 0.9494], ["Au", "4b", 0.209, 0.3648, 0.5595], ["Au", "4b", 0.3298, 0.1404, 0.3307], ["Zn", "4b", 0.0257, 0.1432, 0.4736], ["Ge", "2a", 0.6771, 0, 0.0462]]}}, "values": {"formation_energy_eV_per_atom": -0.067, "energy_above_hull_meV_per_atom": 42, "cohesive_energy_eV_per_atom": 3.18, "band_gap_eV": 0.0, "states_at_fermi_level_per_eV_per_atom": 0.25, "unenhanced_sommerfeld_coefficient_mJ_per_K2_per_mol_of_atoms": 0.59, "density_g_per_cm3": 15.46, "volume_Å3_per_atom": 17.38, "magnetic_order": "none", "formation_energy_with_spin_orbit_eV_per_atom": -0.071, "band_gap_with_spin_orbit_eV": 0.0, "states_at_fermi_level_with_spin_orbit_per_eV_per_atom": 0.26, "dimensions_of_bonding": 3, "is_polar": true, "nearest_neighbours_Å": {"Au–Ge": 2.62, "Au–Zn": 2.66}, "neighbours": {"Au1": "1 Ge at 2.62 Å, 4 Zn (2 at 2.67 and 2 at 3.11 Å) and 7 Au at 2.86 to 3.04 Å [cuboctahedron]", "Au2": "2 Zn at 2.66 Å, 1 Ge at 2.82 Å and 7 Au at 2.84 to 2.95 Å", "Au3": "2 Zn at 2.67 and 2.85 Å, 1 Ge at 2.70 Å and 8 Au at 2.86 to 3.04 Å", "Au4": "2 Zn at 2.69 and 2.73 Å, 2 Ge at 2.75 and 2.86 Å and 7 Au at 2.83 to 2.97 Å", "Au5": "2 Zn at 2.72 and 2.73 Å and 9 Au at 2.83 to 3.08 Å", "Zn": "9 Au at 2.66 to 3.11 Å, 1 Ge at 3.21 Å and 1 Zn at 3.25 Å", "Ge": "8 Au at 2.62 to 2.86 Å and 2 Zn at 3.21 Å"}, "lowest_mixture_of_other_formulas": [{"formula": "Au3Zn", "space_group": "Cmce", "share_of_atoms": 0.727, "formation_energy_eV_per_atom": -0.149, "structure_is_from": "the Materials Project"}, {"formula": "Au", "share_of_atoms": 0.182}, {"formula": "Ge", "share_of_atoms": 0.091}], "energy_above_that_mixture_meV_per_atom": 42}, "notes_on_the_results": {"notes": ["DFT reaches this structure both by itself and after a learned potential has taken the relaxation's first steps. No distortion of lower symmetry was looked for, except any that an order of spins or orbitals brings, so the crystal may be unstable against one.", "The relaxed crystal is itself among the listed phases, one from Alexandria.", "No lower state came from starting with parallel spins."]}, "run_times": {"relaxation_and_ground_state": ["The learned potential PET-MAD, first guess at the structure, which DFT may not use (11 atoms): 19 s on 4 vCPUs (AMD EPYC).", "r²SCAN single point, 3 runs (11 atoms): from 18 s (200 k-points, light settings) to 19 s (45 k-points, spin-polarised) on 4 vCPUs (AMD EPYC), summing to 56 s.", "r²SCAN single point, 3 runs (11 atoms): from 14 s to 29 s (both of those: 200 k-points, spin-polarised, light settings) on 16 vCPUs, summing to 64 s.", "r²SCAN relaxation, 3 runs (11 atoms): from 15 s (80 k-points, 5 steps) to 35 s (480 k-points, 5 steps) on 16 vCPUs (AMD EPYC), summing to 78 s.", "r²SCAN single point with band energies (11 atoms, 240 k-points, bands at 348 k-points): 35 s on 16 vCPUs (AMD EPYC).", "r²SCAN single point with density of states (11 atoms, 96 k-points, 768-point k-mesh for the density of states): 19 s on 16 vCPUs (AMD EPYC).", "r²SCAN+SOC single point with density of states (11 atoms, 96 k-points, 768-point k-mesh for the density of states): 56 s on 16 vCPUs (AMD EPYC).", "Together these used 72 vCPU-minutes."]}}